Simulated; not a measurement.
{"formula": "MnPd2O6", "space_group": "Pnnm", "property": "a calculation that gave no result", "of": {"calculation": "magnetocrystalline anisotropy", "settings": {"functional": "r2SCAN", "self-consistent": false}}, "method": {"name": "magnetocrystalline anisotropy, for the crystal as relaxed in r²SCAN", "program": "dft"}, "notes": ["The remaining notes are on the crystal's structure and ground state.", "r²SCAN can choose the wrong magnetic order, or give one to a crystal that really has none."], "caution": "The crystal's structure or ground state is in some doubt; see the notes after the results.", "structure": {"cell": {"a": 4.383, "b": 4.546, "c": 9.039}, "sites": [["Mn", "2a", 0, 0, 0], ["Pd", "4e", 0, 0, 0.333], ["O", "4g", 0.26, 0.3357, 0], ["O", "8h", 0.2276, 0.8468, 0.1595]], "relaxed_in": "r²SCAN", "starting_structure": "a calculated one from the Alexandria database"}, "ground_state": {"method": "r²SCAN", "program": "dft", "energy_above_hull_meV_per_atom": 22, "magnetic_order": "antiferromagnetic"}, "notes_on_the_results": {"notes": ["The anisotropy is not settled, since the spins' response to spin–orbit coupling comes out unstable. An unstable response may be the method's fault, or the calculated collinear order may be no minimum.", "The remaining notes are on the crystal's structure and ground state.", "The crystal's relaxation began in space group P4_2/mnm with 18 atoms in the primitive cell, and didn't keep that symmetry.", "Without a U, the gap in r²SCAN of a compound with moments on an open d shell can be several times too narrow."]}, "run_times": {"this_calculation": ["r²SCAN single point with force-theorem magnetic anisotropy, stopped by an error, 3 runs (36 atoms, 54 k-points, spin-polarised): 3.4 to 4.0 min each on 16 vCPUs (Intel Xeon), summing to 11 min."]}}